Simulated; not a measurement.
{"formula": "BaPt2SnSb", "space_group": "P2_1/m", "property": "electric field gradients and quadrupole couplings", "method": {"name": "r²SCAN", "program": "dft", "known_error": "These runs use's own PAW data, which differ from the ground state's."}, "notes": ["The gradients are for atoms at rest. Vzz is the tensor's principal value of largest size. A coupling is the size of eQVzz/h, for the isotope's tabulated quadrupole moment Q (Stone, IAEA, INDC(NDS)-0833, 2021). A site's number counts its element's sites in the structure's order.", "Spin–orbit coupling is left out, which can move the gradients at and beside Pt, Sn and Sb. In our tests it moved some heavy elements' by next to nothing, and Bi's in Bi₂Se₃ by over half."], "caution": "Some of these results are doubtful; see the notes after them.", "structure": {"cell": {"a": 4.775, "b": 4.713, "c": 10.746, "beta": 91.37}, "sites": [["Ba", "2e", 0.2416, 0.25, 0.2453], ["Pt", "2e", 0.2582, 0.25, 0.6248], ["Pt", "2e", 0.806, 0.25, 0.0028], ["Sn", "2e", 0.752, 0.25, 0.5003], ["Sb", "2e", 0.2891, 0.25, 0.8793]], "relaxed_in": "r²SCAN", "starting_structure": "a calculated one from the Open Quantum Materials Database"}, "values": {"sites": {"Ba": {"Vzz_1e21_V_per_m2": 3.11, "asymmetry": 0.53, "isotope": "137Ba", "quadrupole_coupling_size_MHz": 17.8, "highest_NQR_line_MHz": 9.29}, "Pt1": {"Vzz_1e21_V_per_m2": 2.62, "asymmetry": 0.45, "Vzz_axis": "along a"}, "Pt2": {"Vzz_1e21_V_per_m2": -8.72, "asymmetry": 0.87, "Vzz_axis": "along b"}, "Sn": {"Vzz_1e21_V_per_m2": -11.2, "asymmetry": 0.22}, "Sb": {"Vzz_1e21_V_per_m2": 5.6, "asymmetry": 0.09, "isotope": "121Sb", "quadrupole_coupling_size_MHz": 73.6, "highest_NQR_line_MHz": 22.0}}}, "ground_state": {"method": "r²SCAN", "program": "dft", "energy_above_hull_meV_per_atom": 3, "magnetic_order": "none"}, "notes_on_the_results": {"notes": ["By Löwdin's projections in the DFT code, Pt1's d orbitals hold 9.08 electrons, and dxy + dx²−y² − (dxz + dyz)/2 − dz² is +0.04, with z along the axis of Vzz; Pt2's d orbitals hold 9.12 electrons, and dxy + dx²−y² − (dxz + dyz)/2 − dz² is +0.02, with z along the axis of Vzz. These counts move charge from anions to cations, so they compare only between sites with like neighbours, and to about 0.03 electron. A positive imbalance makes Vzz more positive, but uneven p orbitals, which aren't counted, often outweigh it.", "The gradient at Pt1 and Pt2 is what is left of large parts that cancel.", "At Ba, Sn and Sb, a coarser mesh of k-points may change the gradient by up to a quarter, or by 0.04 × 10²¹ V/m² where it is small.", "We haven't compared a gradient at Pt1 and Pt2 with measurement, so the known error doesn't cover it.", "Where the asymmetry is near 1, Vzz's sign and axis say little."]}, "run_times": {"this_property": ["r²SCAN single point with electric field gradients (10 atoms, 1,620 k-points): 28 s on 16 vCPUs (AMD EPYC).", "r²SCAN single point with electric field gradients on a coarser k-mesh as a check (10 atoms, 756 k-points): 84 s on 4 vCPUs (Intel Xeon).", "r²SCAN single point (10 atoms, 384 k-points): 23 s on 16 vCPUs (AMD EPYC).", "Together these used 19 vCPU-minutes."]}}